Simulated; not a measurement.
{"formula": "CaBiVO5", "space_group": "Pbca", "property": "large polarons", "method": {"name": "r²SCAN, by Fröhlich's model and Feynman's solution of it, from the band masses, the Born charges and the vibrations at Γ", "program": "dft", "known_error": "In our tests on six simple semiconductors and halides, the electrons' coupling lay within 20% of the value that follows from measurements in five (listed by Devreese, arXiv:cond-mat/0004497) and was half of it in CuCl (whose measured phonon we took from memory), and holes, edges of d or f bands and compounds of Pb, Bi or Po weren't tested."}, "notes": ["Spin–orbit coupling is left out. Where an edge is made of the levels of Bi, other than s levels, it can change that carrier's mass severalfold, and the other values change with the mass.", "Masses are in electron masses, at the polar phonons' energy from each band edge, and α is the Fröhlich coupling. The model leaves out short-range forces, which can trap a carrier whatever its α.", "Here k is in the reciprocal vectors of the cell that is given.", "The remaining notes are on the crystal's structure and ground state.", "With spin–orbit coupling a gap in r²SCAN is usually too narrow, so it needn't be nearer the real one than the gap without."], "caution": "Some of these results are doubtful; see the notes after them.", "structure": {"cell": {"a": 5.442, "b": 15.605, "c": 11.184}, "sites": [["Ca", "8c", 0.0059, 0.0527, 0.1408], ["Bi", "8c", 0.044, 0.7326, 0.1526], ["V", "8c", 0.0125, 0.0979, 0.5964], ["O", "8c", 0.0544, 0.1944, 0.6737], ["O", "8c", 0.1246, 0.5237, 0.8172], ["O", "8c", 0.1707, 0.623, 0.0254], ["O", "8c", 0.2057, 0.5669, 0.5476], ["O", "8c", 0.2445, 0.1555, 0.2682]], "relaxed_in": "r²SCAN", "starting_structure": "a measured one from the Crystallography Open Database"}, "values": {"electron_frohlich_coupling": null, "electron_polaron_binding_meV": null, "electron_polaron_mass_m_e": null, "hole_frohlich_coupling": 6.12, "hole_polaron_binding_meV": null, "hole_polaron_mass_m_e": null, "mean_longitudinal_polar_phonon_meV": 57}, "ground_state": {"method": "r²SCAN", "program": "dft", "energy_above_hull_meV_per_atom": 0, "magnetic_order": "none"}, "notes_on_the_results": {"notes": ["ε∞ is 4.14 and ε₀ is 14.2, and 1/ε∞ − 1/ε₀, as a mean over directions, is 0.171. The longitudinal polar modes that screen most lie between 30 and 114 meV. One mean stands for them only roughly.", "Electrons, at Γ: by our interpolation, one of their bands is flat, or curves the other way, in some direction, so no mass is given, and the model isn't applied.", "Holes, at a point near k = (0.27, 0, 0): the conductivity mass is 7.3, and α uses ⟨√m⟩² = 4.9. Summed over the polar modes, α is 6.12, and with a mean phonon of 57 meV the length √(ħ/2mω) is 3.7 Å. The polaron is bound by 390 meV, and its mass is 59. The polaron's binding and mass count as no value, since so strongly coupled a carrier may well trap itself and hop, which a large polaron's model doesn't describe.", "Each band within 0.12 eV of an edge is calculated out to 0.4 Å⁻¹ from it, and interpolated smoothly between the calculated directions. The conductivity mass is from the carriers' mean squared speed in those bands, by Boltzmann's weights. Their kT is set to two fifths of the phonons' energy, so that a parabolic band's current would be carried at that energy.", "For the coupling and the range of masses, a band is taken as a parabola in each direction, which understates α and the polaron's mass where it flattens further out. Where it doesn't reach the phonons' energy, the parabola is fitted where it comes nearest to that, and is rough. In the coupling, a split-off band counts by its Boltzmann factor at 300 K, or is left out if it's over 0.04 eV away and flat in some direction. A polaron's mass is the conductivity mass times the factor that Feynman's whole solution gives for the ellipsoid that best fits its band.", "The remaining notes are on the crystal's structure and ground state.", "Learned potentials relaxed some other structures of this formula and put them higher, and DFT didn't calculate them, so one may still be lower.", "The ground state's band edges weren't searched for again with spin–orbit coupling, so its gap with that may be too wide.", "Without spin–orbit coupling, a wide gap in r²SCAN of an oxide of Bi is typically within about 10% of the measured edge of absorption."]}, "run_times": {"this_property": ["r²SCAN DFPT Γ-point phonons, permittivity and Born charges with their ground state (64 atoms, 12 k-points, further k-points of its own for the field's response): 5.1 min on 16 vCPUs (AMD EPYC).", "r²SCAN single point with band energies, 2 runs (64 atoms, 12 k-points): 73 s (bands at 56 k-points) and 3.5 min (bands at 98 k-points) on 16 vCPUs (Intel Xeon).", "r²SCAN single point with band energies (64 atoms, 12 k-points, bands at 169 k-points): 2.7 min on 16 vCPUs (Intel Xeon).", "Together these used 3.3 vCPU-hours."]}}